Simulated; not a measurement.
{"material": "amorphous SiO₂/largely crystalline HfO₂ with an oxide layer of 50% Al and 50% B", "family": "dipole layers between amorphous silica and largely crystalline hafnia", "design": {"dopant": "Al", "codopant": "B", "share": 50}, "added_cations_1e14_per_cm2": {"Al": 3.63, "B": 3.63}, "method": "Learned potentials made this structure. NEP89 quenched the two films, and PET-MAD relaxed them, and then, with every mass set to 25 u, melted the middle of the stack at 5000 K, held it at 3200 K for 4.5 ps, cooled it to 1400 K in 9 ps and then to 100 K, and relaxed it. r²SCAN at 500 eV (PAW, Γ point, dipole correction) then relaxed it for up to 12 steps, towards 0.12 eV/Å. Atoms tagged 0 stayed where the potentials put them, and those tagged 2 moved as one body. The undoped stacks' and crystalline oxides' values were calculated beforehand in the DFT code, with the same PAW files. A threshold shift is the vacuum step of a blank, which is the same stack with a layer of HfO₂, less this stack's.", "check_against_measurements": "This method missed its check: for six elements, differences between mean shifts were 0.32 V off, where 0.25 was allowed and predicting no change gives 0.44. That supports a large change's direction, and not its size. The other quantities are unchecked. Measured with Al alone, in other stacks: +40 mV for each 10¹⁴/cm² (Suarez-Segovia et al., IEEE Electron Device Letters), and +0.12 V for 0.56 nm of its oxide (Zheng et al., IEEE Transactions on Electron Devices, 2022). No measured shift was compared for B.", "limits": "There is no silicon channel, gate metal or fixed charge, and the layer was put at the interface by hand. The potentials have no explicit long-range electrostatics. PET-MAD's energies favour large dipoles more than r²SCAN's do, so it probably exaggerates differences between layers. The slab's free faces can set its gap. The melt's height is fixed by an assumed volume for each oxide, which the added thickness mostly repeats.", "note": "This is one small glass. Its step scatters from glass to glass by 0.6 to 1.2 V, depending on the layer, so only the mean of many is a prediction. A state's shares are as the DFT code divides it among the atoms, and another division would give other shares.", "zero_of_the_shifts": "The blank only adds HfO₂ to HfO₂, which should shift nothing, yet its vacuum step lies 0.26 ± 0.05 V from that of the stack with no layer, for an unknown cause. So the zero of these shifts is unsure by about that much, and those from the blank were mostly more negative than the measured ones.", "threshold_shift_of_all_cells_V": {"mean": 0.003, "standard_error": 0.094, "cells": 128, "mean_from_the_stack_with_no_layer": 0.268}, "r2SCAN": {"vacuum_step_hafnia_less_silica_eV": -2.338, "slab_gap_eV": 3.715, "highest_filled_state_shares": {"O": 0.95, "Si": 0.02, "Hf": 0.0, "B": 0.0, "Al": 0.02}, "lowest_empty_state_shares": {"O": 0.39, "Si": 0.0, "Hf": 0.61, "B": 0.0, "Al": 0.0}, "threshold_shift_V": 0.547, "largest_force_left_eV_per_angstrom": 0.029, "dopants": {"Al": {"effective_coordination_number": 3.68, "oxygen_bond_angstrom": 1.728, "share_of_its_oxygens_on_Si": 0.57, "share_of_its_oxygens_on_Hf": 0.36}, "B": {"effective_coordination_number": 2.91, "oxygen_bond_angstrom": 1.371, "share_of_its_oxygens_on_Si": 0.17, "share_of_its_oxygens_on_Hf": 0.75}}, "Si_O_Si_bridges": 42, "oxygens_on_one_Si": 12, "O_O_bonds": 0}, "structure_from_the_learned_potentials": {"cell_angstrom": [10.5, 10.5, 29.0], "elements": "O O Si O Si O Si O O O O Si O Si O O Si O O O O O O Si O O O O Si O O O Si Si Si O O Si O O Si O Si O O Si Si O O Si O Si Si O Si Si O O O O O O O O O O O Si O O Si Si Hf O O Hf O Hf Hf O O O O O O Hf O Hf O O O O O Hf Hf O Hf Hf O O Hf Hf O O Hf Hf Hf O O Hf O Hf O O O O O O Hf Hf O O O Hf O Hf O O O O O O O O O O O O Hf O O O Hf Hf O O O B O Al O O O O Al O B O Al Al O B O B", "tags": "11100011000100101010111111001111011110100100110001010000101110011011010122222211221222221121222212211121121121211122221212121121112111112112112111111111111111111111", "positions_angstrom": [[6.776, 2.536, 10.499], [3.501, 6.3, 9.84], [0.339, 6.26, 11.114], [10.055, 2.446, 9.242], [4.059, 4.326, 6.292], [10.076, 6.903, 8.084], [1.286, 7.18, 13.733], [8.927, 0.785, 13.3], [9.13, 8.247, 6.205], [6.52, 6.773, 8.047], [8.006, 0.011, 6.137], [3.979, 7.793, 10.428], [5.602, 4.932, 6.226], [1.937, 6.441, 5.984], [1.019, 7.342, 10.057], [5.473, 0.71, 6.875], [6.698, 5.272, 12.386], [7.048, 4.171, 8.279], [6.954, 6.9, 12.491], [9.766, 10.467, 7.99], [9.162, 0.445, 10.522], [5.523, 7.979, 10.056], [3.316, 9.188, 9.722], [3.41, 0.347, 9.579], [4.77, 3.982, 9.895], [9.458, 6.639, 11.811], [3.003, 5.303, 5.446], [2.064, 6.485, 7.61], [8.486, 0.009, 11.935], [8.034, 2.324, 15.219], [2.083, 3.838, 9.728], [5.075, 8.395, 15.024], [3.913, 1.186, 6.719], [8.197, 7.588, 11.685], [6.401, 3.95, 9.787], [6.898, 0.122, 11.595], [1.337, 6.229, 12.381], [9.46, 9.825, 6.5], [6.991, 5.068, 10.78], [7.665, 1.368, 8.332], [1.809, 9.397, 6.242], [8.045, 7.841, 10.079], [6.841, 5.403, 7.224], [6.835, 9.361, 8.251], [8.656, 8.971, 12.344], [0.531, 3.417, 10.146], [6.793, 7.977, 9.106], [0.389, 10.054, 5.716], [3.007, 0.001, 6.009], [5.938, 1.292, 11.095], [3.948, 2.685, 6.0], [3.415, 4.724, 9.355], [1.074, 7.456, 8.445], [0.328, 6.162, 5.679], [9.141, 1.09, 9.006], [9.542, 6.713, 6.557], [1.576, 0.658, 13.08], [3.537, 4.511, 7.773], [4.934, 0.725, 9.987], [5.174, 1.707, 12.487], [10.423, 4.891, 10.344], [3.166, 1.264, 8.164], [1.465, 8.93, 7.804], [0.524, 2.578, 11.533], [3.918, 7.769, 12.013], [2.218, 7.992, 5.48], [2.402, 0.98, 10.657], [8.192, 0.796, 14.781], [8.254, 5.712, 6.444], [2.807, 2.986, 12.474], [6.946, 0.243, 7.381], [1.87, 1.804, 11.964], [9.88, 8.984, 23.116], [2.877, 2.487, 21.548], [8.126, 4.891, 23.543], [8.129, 1.077, 22.028], [9.875, 2.489, 21.545], [4.628, 1.077, 22.031], [4.89, 0.479, 14.34], [9.89, 1.72, 17.949], [2.877, 7.735, 21.531], [1.129, 10.129, 23.548], [6.42, 0.775, 18.06], [8.132, 10.133, 23.549], [9.879, 5.207, 21.728], [6.379, 8.986, 23.12], [6.377, 10.462, 21.739], [1.13, 6.322, 22.011], [4.288, 2.495, 14.637], [8.318, 6.423, 19.913], [4.625, 10.132, 23.554], [10.236, 9.694, 18.554], [9.884, 7.735, 21.528], [2.879, 3.74, 23.129], [6.378, 3.743, 23.124], [8.126, 2.447, 23.5], [2.775, 2.994, 19.588], [9.877, 3.741, 23.127], [9.88, 10.461, 21.733], [4.684, 9.062, 19.74], [4.532, 10.441, 18.253], [4.848, 5.136, 17.949], [4.63, 2.445, 23.504], [8.727, 10.484, 16.094], [8.411, 0.207, 18.041], [1.129, 1.076, 22.027], [9.872, 2.915, 19.516], [4.609, 6.53, 19.768], [1.128, 7.686, 23.487], [9.81, 7.847, 19.25], [1.129, 4.885, 23.545], [3.077, 2.236, 16.218], [2.715, 6.994, 14.452], [2.561, 9.436, 18.285], [6.379, 5.208, 21.723], [8.131, 7.693, 23.482], [6.374, 2.488, 21.544], [2.88, 5.205, 21.731], [2.93, 7.727, 19.362], [8.129, 6.326, 22.009], [1.114, 7.076, 19.877], [4.63, 4.889, 23.545], [7.898, 8.963, 19.082], [2.878, 8.984, 23.119], [1.132, 1.406, 19.888], [6.252, 2.502, 19.291], [1.124, 2.442, 23.501], [4.546, 3.894, 19.692], [8.855, 4.966, 15.99], [9.796, 7.043, 17.568], [6.38, 7.738, 21.53], [2.836, 6.224, 17.938], [1.057, 3.976, 19.452], [3.388, 9.743, 13.63], [8.145, 1.492, 19.839], [8.104, 4.092, 19.271], [4.632, 7.692, 23.482], [1.075, 5.13, 16.594], [6.249, 7.862, 19.345], [2.878, 10.46, 21.735], [5.798, 3.436, 17.579], [4.701, 1.271, 19.903], [4.629, 6.324, 22.01], [1.148, 0.497, 18.012], [5.213, 4.754, 12.778], [4.229, 0.518, 16.233], [5.455, 8.527, 17.424], [2.015, 9.883, 13.297], [1.23, 8.792, 13.239], [10.143, 6.078, 16.148], [3.032, 1.56, 18.158], [1.442, 1.252, 16.165], [6.732, 0.135, 14.494], [6.716, 5.923, 18.435], [4.396, 3.26, 13.01], [7.728, 4.456, 13.295], [5.228, 7.755, 16.231], [3.036, 4.027, 17.324], [3.944, 7.946, 13.727], [8.22, 3.959, 14.836], [5.116, 6.414, 16.404], [2.182, 5.207, 17.26], [0.049, 6.904, 14.684], [7.758, 5.408, 19.135]]}, "structure_after_r2SCAN": {"cell_angstrom": [10.5, 10.5, 29.0], "elements": "O O Si O Si O Si O O O O Si O Si O O Si O O O O O O Si O O O O Si O O O Si Si Si O O Si O O Si O Si O O Si Si O O Si O Si Si O Si Si O O O O O O O O O O O Si O O Si Si Hf O O Hf O Hf Hf O O O O O O Hf O Hf O O O O O Hf Hf O Hf Hf O O Hf Hf O O Hf Hf Hf O O Hf O Hf O O O O O O Hf Hf O O O Hf O Hf O O O O O O O O O O O O Hf O O O Hf Hf O O O B O Al O O O O Al O B O Al Al O B O B", "tags": "11100011000100101010111111001111011110100100110001010000101110011011010122222211221222221121222212211121121121211122221212121121112111112112112111111111111111111111", "positions_angstrom": [[6.807, 2.57, 10.473], [3.494, 6.336, 9.837], [0.36, 6.3, 11.121], [10.055, 2.446, 9.242], [4.059, 4.326, 6.292], [10.076, 6.903, 8.084], [1.376, 7.327, 13.647], [9.007, 0.939, 13.217], [9.13, 8.247, 6.205], [6.52, 6.773, 8.047], [8.006, 0.011, 6.137], [3.976, 7.838, 10.403], [5.602, 4.932, 6.226], [1.937, 6.441, 5.984], [1.028, 7.368, 10.056], [5.473, 0.71, 6.875], [6.71, 5.397, 12.365], [7.048, 4.171, 8.279], [6.963, 7.016, 12.45], [9.766, 10.467, 7.99], [9.155, 0.447, 10.505], [5.521, 7.988, 10.043], [3.312, 9.231, 9.711], [3.436, 0.381, 9.576], [4.783, 4.032, 9.915], [9.49, 6.714, 11.824], [3.003, 5.303, 5.446], [2.064, 6.485, 7.61], [8.503, 0.081, 11.933], [8.408, 2.606, 15.198], [2.083, 3.88, 9.719], [5.175, 8.882, 14.851], [3.913, 1.186, 6.719], [8.238, 7.675, 11.679], [6.421, 3.994, 9.791], [6.899, 0.19, 11.649], [1.388, 6.274, 12.374], [9.46, 9.825, 6.5], [7.046, 5.1, 10.782], [7.665, 1.368, 8.332], [1.809, 9.397, 6.242], [8.058, 7.895, 10.076], [6.841, 5.403, 7.224], [6.835, 9.361, 8.251], [8.677, 9.053, 12.367], [0.521, 3.461, 10.115], [6.793, 7.977, 9.106], [0.389, 10.054, 5.716], [3.007, 0.001, 6.009], [5.955, 1.324, 11.03], [3.948, 2.685, 6.0], [3.42, 4.761, 9.349], [1.074, 7.456, 8.445], [0.328, 6.162, 5.679], [9.141, 1.09, 9.006], [9.542, 6.713, 6.557], [1.489, 0.76, 13.036], [3.537, 4.511, 7.773], [4.993, 0.712, 9.914], [5.122, 1.79, 12.356], [10.422, 4.936, 10.35], [3.166, 1.264, 8.164], [1.465, 8.93, 7.804], [0.531, 2.645, 11.506], [3.938, 7.869, 11.988], [2.218, 7.992, 5.48], [2.498, 1.07, 10.689], [8.372, 1.085, 14.718], [8.254, 5.712, 6.444], [2.79, 3.078, 12.532], [6.946, 0.243, 7.381], [1.878, 1.9, 11.954], [10.151, 9.595, 22.942], [3.147, 3.098, 21.373], [8.396, 5.502, 23.368], [8.4, 1.687, 21.853], [10.145, 3.1, 21.37], [4.898, 1.687, 21.856], [4.994, 0.653, 14.249], [10.145, 2.218, 17.785], [3.148, 8.345, 21.356], [1.399, 10.739, 23.374], [6.67, 1.308, 17.924], [8.402, 10.744, 23.374], [10.149, 5.818, 21.554], [6.65, 9.596, 22.946], [6.648, 11.072, 21.564], [1.401, 6.933, 21.836], [4.543, 2.746, 14.509], [8.538, 6.992, 19.75], [4.896, 10.743, 23.379], [10.504, 10.191, 18.382], [10.154, 8.346, 21.354], [3.15, 4.351, 22.954], [6.648, 4.354, 22.95], [8.397, 3.058, 23.325], [3.07, 3.534, 19.399], [10.147, 4.352, 22.952], [10.15, 11.072, 21.558], [4.972, 9.608, 19.569], [4.779, 10.989, 18.108], [5.127, 5.657, 17.742], [4.9, 3.056, 23.33], [8.928, 10.753, 16.009], [8.666, 0.719, 17.899], [1.399, 1.686, 21.852], [10.152, 3.461, 19.318], [4.884, 7.085, 19.598], [1.399, 8.297, 23.312], [10.069, 8.367, 19.08], [1.399, 5.496, 23.37], [3.298, 2.711, 16.036], [2.795, 7.227, 14.425], [2.813, 9.965, 18.166], [6.649, 5.819, 21.548], [8.402, 8.303, 23.307], [6.644, 3.098, 21.369], [3.151, 5.816, 21.556], [3.196, 8.251, 19.176], [8.4, 6.936, 21.834], [1.386, 7.614, 19.712], [4.9, 5.5, 23.37], [8.167, 9.508, 18.955], [3.149, 9.594, 22.944], [1.392, 1.963, 19.716], [6.533, 3.058, 19.111], [1.395, 3.053, 23.327], [4.836, 4.458, 19.494], [8.998, 5.266, 16.03], [9.98, 7.463, 17.458], [6.651, 8.349, 21.355], [3.097, 6.73, 17.757], [1.345, 4.509, 19.282], [3.39, 9.959, 13.528], [8.415, 2.066, 19.683], [8.38, 4.658, 19.117], [4.903, 8.302, 23.307], [1.268, 5.555, 16.554], [6.523, 8.398, 19.163], [3.149, 11.07, 21.56], [6.104, 3.968, 17.384], [4.937, 1.87, 19.737], [4.9, 6.935, 21.835], [1.401, 1.006, 17.856], [5.21, 4.898, 12.679], [4.35, 0.898, 16.125], [5.692, 9.029, 17.242], [2.024, 10.023, 13.193], [1.302, 8.892, 13.062], [10.281, 6.396, 16.103], [3.279, 2.087, 17.985], [1.659, 1.749, 16.009], [6.847, 0.574, 14.537], [6.975, 6.46, 18.246], [4.434, 3.386, 12.854], [7.701, 4.651, 13.377], [5.444, 8.266, 16.067], [3.323, 4.537, 17.122], [3.98, 8.21, 13.661], [8.342, 4.257, 14.884], [5.376, 6.924, 16.192], [2.43, 5.691, 17.115], [0.122, 7.131, 14.592], [8.018, 5.961, 18.956]]}, "run_times": ["melt and quench of 2 cells with the learned potential PET-MAD, 64 runs (164 atoms): 2,103 to 6,297 s each on 4 vCPUs (AMD EPYC, Intel Xeon).", "r²SCAN relaxation, 128 runs (164 atoms): 118 to 925 s each on 16 vCPUs (AMD EPYC, Intel Xeon).", "HSE06 single point, 4 runs (164 atoms): 369 to 558 s each on 16 vCPUs (AMD EPYC)."]}